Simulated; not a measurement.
{"film": "Mo", "face": "Mo(110)", "precursor": "MoH2(EtCp)2", "co_reactants": ["O2"], "abbreviations": {"EtCpH": "1-ethylcyclopentadiene, C7H10", "EtCp": "ethylcyclopentadienyl, C7H9"}, "about": "A calculated cycle of thermal atomic layer deposition (ALD), in growth on one face of the film itself, so it says nothing of nucleation on another material. Its values are calculated, and use a measurement only where they say so. The precursor and the process may never have been tried, and volatility wasn't calculated. * marks an adsorbed species, (g) a gas and (s) a solid. Formulas show which atoms are joined, and no multiple bonds.", "caveat": "In rev-vdW-DF2's tests of this slab with Cl, CO and an adatom, a finer k-mesh than the energies' moved an energy of adsorption by up to 0.03 eV (1.5%), a wider cell (where the site was the same) by 0.02 eV (0.8%), and more held layers by 0.02 eV (0.9%), where the percentages are of those energies' mean size. ", "series": ["Thermal ALD on Mo(110) with O2, in which the metal's precursor changes", "Thermal ALD on Mo(110) from MoH2(EtCp)2, in which the co-reactant changes", "Thermal ALD from MoH2(EtCp)2 and O2, in which the film or its face changes"], "conditions": "MoH2(EtCp)2 at 10 Pa for 2 s, then O2 at 100 Pa for 10 s, each followed by 5 s in vacuum.", "method": {"slab": "The slab was cut from the crystal at rev-vdW-DF2's lattice (a = 3.149 Å), and is 6.7 Å thick, with its lowest 50% of atoms held.", "dft": "Plane-wave PAW DFT in our DFT code. Each adsorbed fragment and each step was calculated alone on a slab about 11 to 14 Å wide. Learned potentials proposed poses and paths, and rev-vdW-DF2 gave the structures and the adsorbates' harmonic vibrations. r²SCAN+rVV10, optB88-vdW and RPBE are single points on those. optB88-vdW is close kin to rev-vdW-DF2, so their agreement shows little. RPBE has no dispersion, and can leave a molecule unbound on those structures, which acts as a false barrier to its landing, so its kinetics means little for bulky precursors.", "network": "The steps were listed by rule: the loss of each ligand, the scissions of small fragments, chosen transfers of H and of ligands, and the ways to volatile products. A step outside that list may be faster. A metal complex or silane that any of our cycles doses is taken only in the pose in which it lands, even where a step makes it on the face. Some have a form that is lower by 0.2 to about 2 eV, so such a step can be far too slow. A larger ligand breaks down only by the one or two routes that a rough search with the learned potential PET-MAD found easiest, and takes H in one order. That choice matters: for one Ru precursor, adding other cycles' carbon fragments cut the growth 7 to 600 times, and the precursor's own deposition thousands of times.", "rates": "Harmonic transition-state theory, on the adsorbates' own modes less a saddle's lowest, with those under 50 cm⁻¹ raised to that, and ideal gases with their full entropy. There's no tunnelling, and equivalent paths count once. Diffusion and a molecule's landing in its adsorbed state are assumed to have no barrier. An atom joins or leaves a solid, with no barrier, as a bare adatom. On a flat face a lone one usually lies well above the solid, so the last ligand may leave more easily at a real step or island. A metal atom can also do so with one of the face's O, as at a kink, and in a further run with one halogen. Either can give etching, which may or may not be real. Where DFT's layers of a compound film's own elements, or of Al or Zn, gather into islands, atoms also pass straight between those and the solids, which can speed etching as well as growth, though a step's values are a lone adatom's. Other atoms first have to leave theirs.", "simulation": "Our own mean-field rate equations, with 15 sites a nm² and nothing fitted to measurements, ran from the clean face for up to 100 cycles. Residues can go on building up for thousands, so even a growth that isn't marked as still changing may later fall, or stop. By-products never return, one with a metal, Si or B but no C or H leaves no faster than its vapour pressure in that functional allows (where it isn't also a reactant, and the calculated solids and 100 Pa of O2 can make it up; RPBE's is often many powers of ten above the others', and can give false etching), and the face keeps its structure. In a cycle, residues stay on top and block the face, and a solid that their chemical potentials favour is only noted. The precursor was also run by itself, on the steps that all its cycles on this face share, and once more with its metal's carbides, nitrides, oxides and phosphides free to grow and one atomic layer of the film within reach. Any carbon of its own can also become graphite, with no barrier, in a third such run, and in no other. In those three its own O, and its N except on a nitride, are crowded as its other fragments are. No other solid has a surface of its own, so the model can miss the growth of an oxide that ends a real window. The cycles ended sooner only where they repeated exactly, or were very slow to integrate. Any others are marked as still changing if their deposit varied by over 5% plus 0.005 atoms a nm² in the last 30, unless they swing. A swing's mean can depend on the time steps. Bare foreign adatoms that are under 1e-20 a site name no solid, unless the face also holds islands of them, or bare carbon chains.", "crowding": "A fragment's binding weakens as in DFT's layers of it, or of one with the same two or more atoms other than H, and steeply beyond the densest, which a small cell can make too sharp for a large ligand. Any other, and NH3, is raised by the layer's spreading pressure times its van der Waals footprint, and if it's volatile by at most its binding. Any attraction in DFT's layers is left out, unless single atoms gather into islands. A gas with a calculated vapour pressure counts as volatile above 1e-4 Pa, a sharp switch that can itself start or stop the growth. Only this cycle's own layers lend their curves, so another cycle on this face may crowd the same fragment differently. A molecule that may lie on top of the layer takes almost no room, so one that evaporates slowly can pile up past a layer. A metal complex's saddle is raised as its reactants are, and any other by the mean of its two sides. There are no hydrogen bonds between unlike species, so NH3 and H2O are hindered too much. In 5678 of our rev-vdW-DF2 calculations of a fragment or a saddle in a layer of another, made after this rule was chosen, the mean rise was 0.52 eV, and 0.80 eV by this rule, whose mean error was 0.50 eV (77% of the rises' mean size). 40% of those layers were of O, CO, Cl or F, and 75% on pure metals. A full layer can jam, since a step's products need their whole size in it, which can give a false lack of growth. Growth can be very sensitive to those sizes: making one residue 7% smaller cut one cycle's a hundredfold, and giving fragments that differ only in H their own sizes, in place of one, moved some onsets by over 200 K, in several functionals alike. The model also assumes that H crowds only H, that bare metal atoms crowd only each other, that a co-reactant's own O, N, halogen, Si, B, Al or Zn species crowd only each other (but for O beside a halide or oxide precursor), and that all the rest crowd each other. In DFT's layers those groups do crowd each other. The assumption stands in for a real layer's defects and for reactions on top of it, so the groups' amounts can add up to more than a real face holds. One further run has a single group. Where a layer was calculated in two cells, and its lone fragment binds more strongly in the wider one than in the narrower, that gain counts as part of the crowding here, also for the fragments that take its curve, and so isn't in the printed steps."}, "checks_against_measurements": ["This model missed our pass mark against published processes (70% of each outcome right, and temperatures within 50 K, better than guessing their median and 75% in order). So did an earlier version, whose cases guided its changes. It ran at its own doses, on flat faces, and is fitted to no case, but wasn't built blind to any. Growth counted, self-limited or not, at any temperature that the paper tried, unless one foreign solid stayed favoured. The figures are rev-vdW-DF2's. Its new cases are too few for a pass. Of 6 processes that grew the metal, it grew it in 3, but all of those are just old cases with one more dose. In 6 that grew an oxide or a nitride, it grew no metal, but nothing else either. For 7 precursors, its temperatures of decomposition were a mean 219 K from the published ones (42% of the absolute temperature; +162 K with its sign), or 120 K (23%; +40 K) if their carbon can become graphite, against 85 K for guessing their median. Many of the published ones are only upper bounds, and one is disputed. On the old cases, which are no test of the changes, it grew the metal in 19 of the 24 that did (RPBE in 4, and rev-vdW-DF2 in 2 if every adsorbate crowds every other), and wrongly in 3 of the 11 that didn't. It was off by 78 K (16%; +58 K) in 18 lowest reported temperatures of growth, against 47 K for guessing, and by 267 K (50%; +255 K) in 8 of decomposition, or 126 K (24%; +37 K) with graphite, against 86 K. Temperatures outside 50 to 650 °C count as those ends, and without graphite 9 of the 15 precursors didn't decompose below 650 °C. Most of the processes that grew the metal burn the ligands of Ru, Rh or Ir, and none confirms the model's growth from a chloride, or of a silicide or an aluminide.", "The model also missed our pass mark on published processes for Co, Cu, Ni, Pt, W and four nitrides, with no silicide or aluminide among them. They were listed beforehand, but the model was then changed after runs on closely related cycles, and a few weren't calculated. In rev-vdW-DF2 it grew the metal in 13 of 15 that did (7 if every adsorbate crowds every other, and 4 in RPBE), though two of those were only a Cu precursor's own decomposition. The count stayed at 13 until more of nitrogen's steps were added, which made it 14, but that came after these results had been seen, so the gain is no test. It grew the metal in just 2 of 12 more that had been set aside as poorer tests. It grew a conducting nitride in 2 of 10 that did, and only from 450 °C. Of 28 that gave an oxide, another nitride or nothing, it wrongly grew the conductor in 11 (4 with that crowding), and nothing in 14. With O₂ or O₃ as the only co-reactant, all 12 processes of Co, Cu, Ni and W really gave oxides, but it gave the metal in 7. It was off by a mean 122 K (23% of the absolute temperature; +89 K with its sign) in 11 lowest reported temperatures of growth, most of all on the nitrides, against 79 K for guessing their median. In 11 temperatures of decomposition, many only bounds and none on Cu or Ni, it was off by 264 K (51%; +264 K), or 135 K (26%; +84 K) with graphite, against 66 K. Those figures count as 650 °C the 2 that didn't grow below that, and the 7 that didn't decompose (1 with graphite).", "Against the tabulated enthalpies of 26 whole reactions of 12 precursors (halides, carbonyls and RuO₄), for each molecule of precursor, the mean absolute error was 1.57 eV (47% of the mean size) in rev-vdW-DF2, 1.59 (47%) in r²SCAN+rVV10, 1.94 (57%) in optB88-vdW and 1.76 (52%) in RPBE. Every one was too far uphill in every method, so the methods' spread doesn't show this error. VASP repeated three of them in all but RPBE, and was a further 0.05 to 0.36 eV uphill (2% to 13% of the error). In rev-vdW-DF2, 93 differences between them of over 0.3 eV (5.1 on average) were 15% off, and 95% had the right sign. So rev-vdW-DF2 missed our pass mark (0.5 eV and 15%). For 3 that burn two precursors' ligands, the mean absolute error was 5.53 eV (8.9% of the mean size) in rev-vdW-DF2, 4.46 (7.1%) in r²SCAN+rVV10, 5.67 (9.1%) in optB88-vdW and 4.88 (7.8%) in RPBE. So rev-vdW-DF2 missed our pass mark (the same).", "Against 15 barriers of small molecules on Ru, Rh, Ir and NiAl, derived from measurements (three are those of functionals that match molecular beams, one of them RPBE), the mean absolute error was 0.41 eV (46% of the mean size) in rev-vdW-DF2, 0.50 (55%) in r²SCAN+rVV10, 0.35 (39%) in optB88-vdW and 0.16 (18%) in RPBE. On average rev-vdW-DF2 put the 7 from the gas 0.56 eV (77%) too low, the 5 splittings on the surface 0.29 eV (31%) too low and the 3 recombinations 0.28 eV (22%) too high. In rev-vdW-DF2, 29 differences between them of over 0.2 eV (0.87 on average) were 58% off, and 86% had the right sign. So rev-vdW-DF2 missed our pass mark (0.2 eV and 25%, with differences under 50% off and 85% right in sign). RPBE met it. Trends between faces are barely tested. No measured case had a halogen, a precursor or a large ligand, or was on Mo or a silicide.", "Against 9 binding energies of H, O and small molecules on Ru, Rh and Ir, derived from measurements, the mean absolute error was 0.33 eV (29% of the mean size) in rev-vdW-DF2, 0.49 (43%) in r²SCAN+rVV10, 0.33 (29%) in optB88-vdW and 0.29 (25%) in RPBE. In rev-vdW-DF2, all of them were too strong. RPBE's error is mostly that of NH₃ and two alkanes, which it binds too weakly or not at all. In rev-vdW-DF2, 7 differences between them of over 0.2 eV (0.61 on average) were 25% off, and 100% had the right sign. So rev-vdW-DF2 missed our pass mark (0.2 eV and 25%, with differences under 50% off and 85% right in sign). Trends between faces are barely tested. No measured case had a halogen, a precursor or a large ligand, or was on Mo or a compound."], "this_network": {"fragments": 94, "steps": {"with a saddle": 172, "with no saddle on their lowest proposed path": 1, "with an estimated top": 6, "dropped, since a fragment of theirs falls apart by itself": 1}, "layers": 11}, "how_steps_are_given": "Each functional's list is the reaction energy and the barrier (electronic, in eV), and log10 of the rate constant per second at 200, 300 and 400 °C. All are for the bare face, and count from reactants that lie apart, so crowding changes them. A rate is the constant times each reactant's coverage, and a landing's is for one site at its dose's pressure. The bonds and the prefactor are rev-vdW-DF2's, and the prefactor goes with the electronic barrier at 300 °C. The lists of fastest steps rank only scissions, chosen transfers and desorption, and not additions or most other reverse steps, which may be faster.", "cycle": {"simulation": "rev-vdW-DF2's at 400 °C", "outcome": "self-limited growth, with solid MoO2 favoured", "its last cycle's balance for each Mo atom, to two figures, without traces but with side reactions, which an endless supply of gas can make huge": "MoH2(EtCp)2(g) + 13 O2(g) → Mo(s) + 0.077 cyclo[C(CHCH3)CHCHCHCH](g) + 13 CO2(g) + 0.63 CO(g) + 9.7 H2(g)", "route": "One closed route along that cycle's net flows, for one unit of Mo. Others run beside it, so its net reaction needn't be the balance.", "net": {"reaction": "MoH2(EtCp)2(g) + 14 O2(g) → Mo(s) + 14 CO2(g) + 10 H2(g)", "electronic energy, and free energy at 200, 300 and 400 °C with each gas at 1 bar, in eV": {"rev-vdW-DF2": [-54.11, -60.34, -61.36, -62.42], "r²SCAN+rVV10": [-52.7, -58.92, -59.95, -61.0], "optB88-vdW": [-54.52, -60.74, -61.76, -62.82], "RPBE": [-53.97, -60.2, -61.22, -62.28]}, "agreement": "The functionals agree on the sign at 300 °C, where they differ by up to 1.81 eV, or 3% of its mean size.", "by_other_methods": {"about": "Enthalpy at 298 K, partly from measurement. The gases and the solid's free atoms are in each method, in Gaussians, with rev-vdW-DF2's vibrations. The atoms condense by their elements' measured enthalpies of sublimation (CRC Handbook, 2000), and a compound forms from its elements in rev-vdW-DF2. It has no spin–orbit coupling, whose lowering of a heavy atom would put deposition further downhill. No rate or simulation uses it. Against the tabulated enthalpies of 12 reductions of gaseous halides and oxides by H₂, the mean absolute error was 0.46 eV (20% of the mean size) in ωB97M-V, 0.55 (23%) in ωB97M(2) and 0.35 (15%) in CCSD(T). So ωB97M-V missed our pass mark (0.5 eV and 15%). On the 26 reactions by which the slabs' methods were checked, the mean absolute error was 0.72 eV (21% of the mean size) in ωB97M-V, 0.85 (25%) in ωB97M(2) and 0.32 (9.4%) in CCSD(T). On the 3 that burn ligands, the mean absolute error was 1.68 eV (2.7% of the mean size) in ωB97M-V, 1.68 (2.7%) in ωB97M(2) and 0.32 (2.1%) in CCSD(T) (on the 1 that gave a value). No scored case had Rh or Ir.", "enthalpy_at_25_°C_eV": {"CCSD(T)": -58.2, "ωB97M-V": -57.31, "ωB97M(2)": -57.28}}}, "doses": [{"dose": "MoH2(EtCp)2", "sum": "MoH2(EtCp)2(g) → Mo(s) + 2 CCCHCHCCC* + 8 H2(g)", "steps": [{"step": "MoH2(EtCp)2(g) → MoH2(EtCp)2*", "rev-vdW-DF2": [-4.77, 0.0, 3.7, 3.6, 3.6], "r²SCAN+rVV10": [-5.22, 0.0, 3.7, 3.6, 3.6], "optB88-vdW": [-4.59, 0.0, 3.7, 3.6, 3.6], "RPBE": [-2.17, 0.0, 3.7, 3.6, 3.6]}, {"step": "MoH2(EtCp)2* → MoH(EtCp)2* + H*, with no saddle by assumption", "note": "Many starts of MoH2(EtCp)2* fell apart as they relaxed on the learned potential PET-MAD, so the simulation lets it split and rejoin with no saddle, beside any path that has one. DFT didn't test that.", "reaction_energy_eV": {"rev-vdW-DF2": -0.23, "r²SCAN+rVV10": -0.28, "optB88-vdW": -0.23, "RPBE": 0.01}}, {"step": "MoH(EtCp)2* → Mo(EtCp)2* + H*", "rev-vdW-DF2": [-0.23, 0.12, 12.3, 12.5, 12.7], "r²SCAN+rVV10": [-0.26, 0.16, 11.9, 12.2, 12.3], "optB88-vdW": [-0.21, 0.11, 12.5, 12.6, 12.7], "RPBE": [-0.17, 0.04, 13.0, 13.1, 13.1], "bonds_at_the_saddle": "Mo–H 2.50 Å", "log10_prefactor": 13.6}, {"step": "Mo(EtCp)2* → Mo(cyclo[C(CHCH3)CHCHCHCH])(EtCp)* + H*", "rev-vdW-DF2": [-0.56, 0.54, 8.2, 9.1, 9.7], "r²SCAN+rVV10": [-0.62, 0.57, 8.0, 8.8, 9.5], "optB88-vdW": [-0.51, 0.59, 7.7, 8.6, 9.3], "RPBE": [-0.56, 0.56, 8.0, 8.9, 9.5], "bonds_at_the_saddle": "C–H 1.57 Å", "log10_prefactor": 13.8}, {"step": "Mo(cyclo[C(CHCH3)CHCHCHCH])(EtCp)* → Mo(EtCp)* + cyclo[C(CHCH3)CHCHCHCH]*", "rev-vdW-DF2": [-0.08, 0.56, 7.5, 8.5, 9.3], "r²SCAN+rVV10": [-0.16, 0.6, 7.1, 8.2, 9.0], "optB88-vdW": [0.02, 0.51, 8.0, 9.0, 9.6], "RPBE": [0.46, 0.49, 8.3, 9.2, 9.8], "bonds_at_the_saddle": "Mo–C 3.19 Å", "log10_prefactor": 13.5}, {"step": "Mo(EtCp)* → Mo(cyclo[C(CHCH3)CHCHCHCH])* + H*", "rev-vdW-DF2": [-0.63, 0.27, 11.0, 11.3, 11.5], "r²SCAN+rVV10": [-0.76, 0.28, 10.9, 11.2, 11.5], "optB88-vdW": [-0.54, 0.33, 10.3, 10.7, 11.1], "RPBE": [-0.39, 0.36, 10.0, 10.5, 10.8], "bonds_at_the_saddle": "C–H 1.48 Å", "log10_prefactor": 13.7}, {"step": "Mo(cyclo[C(CHCH3)CHCHCHCH])* → Mo* + cyclo[C(CHCH3)CHCHCHCH]*", "rev-vdW-DF2": [-0.04, 0.18, 11.1, 11.5, 11.7], "r²SCAN+rVV10": [-0.01, 0.22, 10.6, 11.0, 11.4], "optB88-vdW": [-0.12, 0.12, 11.7, 12.0, 12.2], "RPBE": [-0.2, 0.11, 11.9, 12.1, 12.2], "bonds_at_the_saddle": "Mo–C 3.06 Å", "log10_prefactor": 13.0}, {"step": "cyclo[C(CHCH3)CHCHCHCH]* → cyclo[C(CHCH2)CHCHCHCH]* + H*", "times": "2", "rev-vdW-DF2": [-0.79, 0.33, 10.6, 11.0, 11.3], "r²SCAN+rVV10": [-0.88, 0.3, 10.9, 11.2, 11.5], "optB88-vdW": [-0.74, 0.41, 9.8, 10.3, 10.7], "RPBE": [-0.67, 0.39, 10.0, 10.5, 10.9], "bonds_at_the_saddle": "C–H 1.51 Å", "log10_prefactor": 13.9}, {"step": "cyclo[C(CHCH2)CHCHCHCH]* → cyclo[C(CHCH)CHCHCHCH]* + H*", "times": "2", "rev-vdW-DF2": [-0.38, 0.72, 6.7, 7.8, 8.6], "r²SCAN+rVV10": [-0.45, 0.72, 6.7, 7.8, 8.6], "optB88-vdW": [-0.33, 0.79, 5.9, 7.1, 8.0], "RPBE": [-0.32, 0.76, 6.2, 7.4, 8.2], "bonds_at_the_saddle": "C–H 1.45 Å", "log10_prefactor": 14.1}, {"step": "cyclo[C(CHCH)CHCHCHCH]* → cyclo[C(CHC)CHCHCHCH]* + H*", "times": "2", "rev-vdW-DF2": [-0.25, 0.64, 7.3, 8.4, 9.1], "r²SCAN+rVV10": [-0.31, 0.71, 6.6, 7.8, 8.6], "optB88-vdW": [-0.25, 0.63, 7.5, 8.5, 9.2], "RPBE": [-0.24, 0.62, 7.5, 8.6, 9.3], "bonds_at_the_saddle": "C–H 1.72 Å", "log10_prefactor": 14.0}, {"step": "cyclo[C(CHC)CHCHCHCH]* → cyclo[C(CC)CHCHCHCH]* + H*", "times": "2", "rev-vdW-DF2": [-0.19, 0.79, 6.1, 7.4, 8.3], "r²SCAN+rVV10": [-0.27, 0.79, 6.1, 7.3, 8.2], "optB88-vdW": [-0.15, 0.85, 5.4, 6.8, 7.8], "RPBE": [-0.15, 0.84, 5.6, 6.9, 7.9], "bonds_at_the_saddle": "C–H 1.52 Å", "log10_prefactor": 14.3}, {"step": "cyclo[C(CC)CHCHCHCH]* → CHCHCHCHCCC*", "times": "2", "rev-vdW-DF2": [-0.13, 0.93, 4.0, 5.6, 6.8], "r²SCAN+rVV10": [-0.21, 0.94, 3.9, 5.6, 6.7], "optB88-vdW": [-0.09, 0.98, 3.5, 5.3, 6.5], "RPBE": [-0.11, 0.97, 3.6, 5.3, 6.5], "bonds_at_the_saddle": "C–C 2.00 Å", "log10_prefactor": 13.8}, {"step": "CHCHCHCHCCC* → CCHCHCHCCC* + H*", "times": "2", "rev-vdW-DF2": [-0.43, 0.42, 9.8, 10.4, 10.9], "r²SCAN+rVV10": [-0.51, 0.44, 9.7, 10.3, 10.8], "optB88-vdW": [-0.43, 0.45, 9.5, 10.2, 10.7], "RPBE": [-0.44, 0.44, 9.6, 10.3, 10.8], "bonds_at_the_saddle": "C–H 1.55 Å", "log10_prefactor": 14.1}, {"step": "CCHCHCHCCC* → CCCHCHCCC* + H*", "times": "2", "rev-vdW-DF2": [-0.52, 0.51, 8.5, 9.3, 9.8], "r²SCAN+rVV10": [-0.63, 0.48, 8.8, 9.5, 10.0], "optB88-vdW": [-0.48, 0.57, 7.9, 8.8, 9.4], "RPBE": [-0.45, 0.61, 7.4, 8.4, 9.1], "bonds_at_the_saddle": "C–H 1.51 Å", "log10_prefactor": 13.8}, {"step": "2 H* → H2*, with no saddle by assumption", "times": "8", "note": "Many starts of H2* fell apart as they relaxed on the learned potential PET-MAD, so the simulation lets it split and rejoin with no saddle, beside any path that has one. DFT didn't test that.", "reaction_energy_eV": {"rev-vdW-DF2": 1.01, "r²SCAN+rVV10": 1.13, "optB88-vdW": 0.99, "RPBE": 0.95}}, {"step": "H2* → H2(g)", "times": "8", "rev-vdW-DF2": [0.4, 0.4, 10.5, 11.1, 11.6], "r²SCAN+rVV10": [0.49, 0.49, 9.5, 10.3, 10.9], "optB88-vdW": [0.35, 0.35, 11.0, 11.6, 11.9], "RPBE": [0.21, 0.21, 12.6, 12.8, 13.0], "log10_prefactor": 14.7}, {"step": "Mo* → Mo(s)", "reaction_energy_eV": {"rev-vdW-DF2": -1.12, "r²SCAN+rVV10": -1.18, "optB88-vdW": -1.03, "RPBE": -0.99}}]}, {"dose": "O2", "sum": "2 CCCHCHCCC* + 14 O2(g) → 14 CO2(g) + 2 H2(g)", "steps": [{"step": "CCCHCHCCC* → CCHCHCC* + C2*", "times": "2", "rev-vdW-DF2": [-0.55, 1.05, 2.3, 4.2, 5.5], "r²SCAN+rVV10": [-0.58, 1.12, 1.5, 3.5, 5.0], "optB88-vdW": [-0.6, 1.03, 2.5, 4.3, 5.7], "RPBE": [-0.58, 1.09, 1.8, 3.8, 5.2], "bonds_at_the_saddle": "C–C 2.22 Å", "log10_prefactor": 13.4}, {"step": "CCHCHCC* → CHCC* + CHC*", "times": "2", "rev-vdW-DF2": [-0.28, 1.07, 2.7, 4.6, 5.9], "r²SCAN+rVV10": [-0.41, 1.03, 3.1, 4.9, 6.1], "optB88-vdW": [-0.2, 1.16, 1.7, 3.7, 5.1], "RPBE": [-0.21, 1.17, 1.6, 3.6, 5.1], "bonds_at_the_saddle": "C–C 1.90 Å", "log10_prefactor": 13.9}, {"step": "CHCC* → C2* + CH*", "times": "2", "rev-vdW-DF2": [-0.85, 0.48, 8.3, 9.1, 9.8], "r²SCAN+rVV10": [-0.97, 0.49, 8.2, 9.1, 9.7], "optB88-vdW": [-0.89, 0.47, 8.4, 9.2, 9.8], "RPBE": [-0.89, 0.48, 8.3, 9.2, 9.8], "bonds_at_the_saddle": "C–C 1.95 Å", "log10_prefactor": 13.4}, {"step": "O2(g) → O2*", "times": "14", "rev-vdW-DF2": [-1.65, 0.0, 5.2, 5.1, 5.1], "r²SCAN+rVV10": [-1.42, 0.0, 5.2, 5.1, 5.1], "optB88-vdW": [-1.7, 0.0, 5.2, 5.1, 5.1], "RPBE": [-1.24, 0.0, 5.2, 5.1, 5.1]}, {"step": "CHC* → C2* + H*", "times": "2", "rev-vdW-DF2": [-0.15, 1.0, 3.8, 5.5, 6.6], "r²SCAN+rVV10": [-0.21, 1.02, 3.6, 5.3, 6.5], "optB88-vdW": [-0.14, 1.05, 3.3, 5.1, 6.3], "RPBE": [-0.1, 1.05, 3.3, 5.0, 6.3], "bonds_at_the_saddle": "C–H 1.39 Å", "log10_prefactor": 14.3}, {"step": "O2* → 2 O*, with no saddle by assumption", "times": "14", "note": "Many starts of O2* fell apart as they relaxed on the learned potential PET-MAD, so the simulation lets it split and rejoin with no saddle, beside any path that has one. DFT didn't test that.", "reaction_energy_eV": {"rev-vdW-DF2": -6.85, "r²SCAN+rVV10": -7.38, "optB88-vdW": -6.89, "RPBE": -6.29}}, {"step": "C2* + O* → CCO*", "times": "6", "rev-vdW-DF2": [2.17, 2.7, -15.2, -10.2, -6.7], "r²SCAN+rVV10": [2.36, 2.87, -17.0, -11.7, -8.0], "optB88-vdW": [2.22, 2.74, -15.7, -10.6, -7.0], "RPBE": [1.98, 2.7, -15.2, -10.2, -6.7], "bonds_at_the_saddle": "C–O 1.58 Å", "log10_prefactor": 13.5}, {"step": "CCO* → CO* + C*", "times": "6", "rev-vdW-DF2": [-0.3, 0.84, 4.9, 6.4, 7.5], "r²SCAN+rVV10": [-0.37, 0.89, 4.4, 6.1, 7.2], "optB88-vdW": [-0.3, 0.79, 5.4, 6.9, 7.9], "RPBE": [-0.23, 0.64, 7.0, 8.2, 9.1], "bonds_at_the_saddle": "C–C 1.78 Å", "log10_prefactor": 13.9}, {"step": "CH* + O* → HCO*", "times": "2", "rev-vdW-DF2": [1.84, 2.14, -9.7, -5.7, -2.9], "r²SCAN+rVV10": [2.01, 2.3, -11.4, -7.1, -4.1], "optB88-vdW": [1.86, 2.13, -9.7, -5.7, -2.9], "RPBE": [1.83, 2.15, -9.9, -5.8, -3.0], "bonds_at_the_saddle": "C–O 1.76 Å", "log10_prefactor": 13.1}, {"step": "HCO* → CO* + H*", "times": "2", "rev-vdW-DF2": [-0.12, 0.67, 7.5, 8.6, 9.4], "r²SCAN+rVV10": [-0.16, 0.69, 7.3, 8.4, 9.2], "optB88-vdW": [-0.1, 0.7, 7.2, 8.3, 9.2], "RPBE": [-0.27, 0.53, 9.0, 9.8, 10.4], "bonds_at_the_saddle": "C–H 1.42 Å", "log10_prefactor": 14.5}, {"step": "C* + O* → CO*", "times": "6", "rev-vdW-DF2": [1.73, 2.56, -13.8, -9.0, -5.7], "r²SCAN+rVV10": [1.88, 2.79, -16.1, -11.0, -7.4], "optB88-vdW": [1.71, 2.54, -13.5, -8.8, -5.5], "RPBE": [1.4, 2.42, -12.3, -7.8, -4.7], "bonds_at_the_saddle": "C–O 1.88 Å", "log10_prefactor": 13.5}, {"step": "CO* + O* → CO2*", "times": "14", "rev-vdW-DF2": [1.47, 1.74, -5.9, -2.7, -0.4], "r²SCAN+rVV10": [1.56, 1.86, -7.2, -3.8, -1.3], "optB88-vdW": [1.51, 1.76, -6.1, -2.8, -0.5], "RPBE": [1.58, 1.77, -6.2, -2.9, -0.6], "bonds_at_the_saddle": "C–O 1.66 Å", "log10_prefactor": 12.6}, {"step": "CO2* → CO2(g)", "times": "14", "rev-vdW-DF2": [1.55, 1.55, 0.1, 3.0, 5.0], "r²SCAN+rVV10": [1.77, 1.77, -2.2, 1.0, 3.3], "optB88-vdW": [1.54, 1.54, 0.2, 3.1, 5.1], "RPBE": [0.58, 0.58, 10.5, 11.6, 12.3], "log10_prefactor": 16.7}, {"step": "2 H* → H2*, with no saddle by assumption", "times": "2", "values": "as above"}, {"step": "H2* → H2(g)", "times": "2", "values": "as above"}]}]}, "competing_reactions": {"fastest_steps_of_each_reactant_and_ligand": {"MoH2(EtCp)2*": [{"step": "MoH2(EtCp)2* → MoH(EtCp)2* + H*, with no saddle by assumption", "values": "as above"}, {"step": "MoH2(EtCp)2* → MoH(EtCp)2* + H*", "rev-vdW-DF2": [-0.23, 0.16, 12.0, 12.3, 12.4], "r²SCAN+rVV10": [-0.28, 0.18, 11.8, 12.1, 12.3], "optB88-vdW": [-0.23, 0.16, 12.0, 12.2, 12.4], "RPBE": [0.01, 0.21, 11.4, 11.8, 12.0], "bonds_at_the_saddle": "Mo–H 2.29 Å", "log10_prefactor": 13.6}, {"step": "MoH2(EtCp)2* → MoH2(cyclo[C(CHCH3)CHCHCHCH])(EtCp)* + H*", "rev-vdW-DF2": [-0.75, 0.3, 10.7, 11.0, 11.3], "r²SCAN+rVV10": [-0.9, 0.3, 10.7, 11.1, 11.3], "optB88-vdW": [-0.67, 0.35, 10.2, 10.6, 11.0], "RPBE": [-0.26, 0.48, 8.8, 9.5, 10.0], "bonds_at_the_saddle": "C–H 1.46 Å", "log10_prefactor": 13.7}, {"step": "MoH2(EtCp)2* → MoH2(EtCp)2(g)", "rev-vdW-DF2": [4.77, 4.77, -33.8, -24.7, -18.4], "r²SCAN+rVV10": [5.22, 5.22, -38.6, -28.7, -21.8], "optB88-vdW": [4.59, 4.59, -31.9, -23.1, -17.0], "RPBE": [2.17, 2.17, -6.1, -1.9, 1.1], "log10_prefactor": 17.2}], "O2*": [{"step": "O2* → 2 O*", "rev-vdW-DF2": [-6.85, 0.08, 11.6, 11.7, 11.8], "r²SCAN+rVV10": [-7.38, 0.05, 11.9, 12.0, 12.1], "optB88-vdW": [-6.89, 0.08, 11.6, 11.8, 11.9], "RPBE": [-6.29, 0.14, 11.0, 11.2, 11.4], "bonds_at_the_saddle": "O–O 1.30 Å", "log10_prefactor": 12.4}, {"step": "O2* → O2(g)", "rev-vdW-DF2": [1.65, 1.65, -1.2, 1.7, 3.7], "r²SCAN+rVV10": [1.42, 1.42, 1.2, 3.7, 5.4], "optB88-vdW": [1.7, 1.7, -1.8, 1.2, 3.3], "RPBE": [1.24, 1.24, 3.1, 5.3, 6.8], "log10_prefactor": 16.2}], "(EtCp)*": [{"step": "(EtCp)* → cyclo[C(CHCH3)CHCHCHCH]* + H*", "rev-vdW-DF2": [-0.65, 0.12, 12.7, 12.7, 12.7], "r²SCAN+rVV10": [-0.78, 0.1, 12.9, 12.9, 12.9], "optB88-vdW": [-0.57, 0.17, 12.2, 12.3, 12.4], "RPBE": [-0.25, 0.35, 10.3, 10.8, 11.1], "bonds_at_the_saddle": "C–H 1.47 Å", "log10_prefactor": 13.8}, {"step": "(EtCp)* → cyclo[C(CH2CH2)CHCHCHCH]* + H*", "rev-vdW-DF2": [-0.56, 0.66, 6.9, 7.8, 8.5], "r²SCAN+rVV10": [-0.67, 0.68, 6.7, 7.6, 8.3], "optB88-vdW": [-0.47, 0.73, 6.2, 7.2, 8.0], "RPBE": [-0.12, 0.99, 3.4, 4.9, 6.0], "bonds_at_the_saddle": "C–H 1.56 Å", "log10_prefactor": 13.6}, {"step": "(EtCp)* + O* → cyclo[C(CHCH3)CHCHCHCH]* + OH*", "rev-vdW-DF2": [0.46, 1.12, 2.3, 4.1, 5.4], "r²SCAN+rVV10": [0.39, 1.13, 2.2, 4.1, 5.4], "optB88-vdW": [0.54, 1.19, 1.5, 3.5, 4.9], "RPBE": [0.85, 1.41, -0.8, 1.5, 3.2], "bonds_at_the_saddle": "C–H 1.59 Å, H–O 1.18 Å", "log10_prefactor": 14.0}]}, "the_precursor_alone": {"about": "One dose and purge of the precursor on the clean face at 400 °C, in rev-vdW-DF2's simulation.", "gases_given_off_less_taken_up_per_nm2": {"H2(g)": 13, "MoH2(EtCp)2(g)": -1.6}, "left_on_each_nm2": {"CCCHCHCCC*": 2.4, "C2*": 1.9, "C*": 0.47, "CCCHCHCC*": 0.097}, "one_of_its_routes": "MoH2(EtCp)2(g) → Mo(s) + 2 CCCHCHCCC* + 8 H2(g)", "steps": [{"step": "MoH2(EtCp)2(g) → MoH2(EtCp)2*", "values": "as above"}, {"step": "MoH2(EtCp)2* → MoH(EtCp)2* + H*, with no saddle by assumption", "values": "as above"}, {"step": "MoH(EtCp)2* → Mo(EtCp)2* + H*", "values": "as above"}, {"step": "Mo(EtCp)2* → Mo(cyclo[C(CHCH3)CHCHCHCH])(EtCp)* + H*", "values": "as above"}, {"step": "Mo(cyclo[C(CHCH3)CHCHCHCH])(EtCp)* → Mo(EtCp)* + cyclo[C(CHCH3)CHCHCHCH]*", "values": "as above"}, {"step": "Mo(EtCp)* → Mo(cyclo[C(CHCH3)CHCHCHCH])* + H*", "values": "as above"}, {"step": "Mo(cyclo[C(CHCH3)CHCHCHCH])* → Mo* + cyclo[C(CHCH3)CHCHCHCH]*", "values": "as above"}, {"step": "cyclo[C(CHCH3)CHCHCHCH]* → cyclo[C(CHCH2)CHCHCHCH]* + H*", "times": "2", "values": "as above"}, {"step": "cyclo[C(CHCH2)CHCHCHCH]* → cyclo[C(CHCH)CHCHCHCH]* + H*", "times": "2", "values": "as above"}, {"step": "cyclo[C(CHCH)CHCHCHCH]* → cyclo[C(CHC)CHCHCHCH]* + H*", "times": "2", "values": "as above"}, {"step": "cyclo[C(CHC)CHCHCHCH]* → cyclo[C(CC)CHCHCHCH]* + H*", "times": "2", "values": "as above"}, {"step": "cyclo[C(CC)CHCHCHCH]* → CHCHCHCHCCC*", "times": "2", "values": "as above"}, {"step": "CHCHCHCHCCC* → CCHCHCHCCC* + H*", "times": "2", "values": "as above"}, {"step": "CCHCHCHCCC* → CCCHCHCCC* + H*", "times": "2", "values": "as above"}, {"step": "2 H* → H2*, with no saddle by assumption", "times": "8", "values": "as above"}, {"step": "H2* → H2(g)", "times": "8", "values": "as above"}, {"step": "Mo* → Mo(s)", "values": "as above"}]}, "by_thermodynamics": {"about": "Each reactant's most favourable overall reaction by itself or with the film, whatever its rate, among the calculated solids and this network's gases, by rev-vdW-DF2's free energy at 300 °C.", "MoH2(EtCp)2": {"reaction": "27 Mo(s) + MoH2(EtCp)2(g) → 14 Mo2C(s) + 10 H2(g)", "electronic energy, and free energy at 200, 300 and 400 °C with each gas at 1 bar, in eV": {"rev-vdW-DF2": [-7.38, -14.75, -15.79, -16.87], "r²SCAN+rVV10": [-5.66, -13.03, -14.07, -15.15], "optB88-vdW": [-6.74, -14.11, -15.15, -16.23], "RPBE": [-3.72, -11.09, -12.13, -13.21]}, "agreement": "The functionals agree on the sign at 300 °C, where they differ by up to 3.66 eV, or 26% of its mean size."}, "O2": {"reaction": "Mo(s) + O2(g) → MoO2(s)", "electronic energy, and free energy at 200, 300 and 400 °C with each gas at 1 bar, in eV": {"rev-vdW-DF2": [-6.27, -5.32, -5.13, -4.94], "r²SCAN+rVV10": [-6.48, -5.53, -5.34, -5.15], "optB88-vdW": [-6.56, -5.61, -5.42, -5.23], "RPBE": [-5.19, -4.23, -4.04, -3.86]}, "agreement": "The functionals agree on the sign at 300 °C, where they differ by up to 1.38 eV, or 28% of its mean size."}}, "decomposition_in_the_gas": {"method": "Single points in Gaussian bases in our DFT code, on PBE0-D3(BJ) structures, for the single steps that a search with the learned potential OrbMol-v2 found likeliest. Saddles have transition-state theory's rates, and bonds that break without one a ceiling, from rejoining at every collision. The rates are for 10 Pa of the vapour in 100 Pa of N2, and are forward ones alone, so less is lost where the products rejoin. Surfaces, chains and routes of several steps aren't counted, and can be far faster. Against 5 measured rates of silanes' and aluminium alkyls' eliminations at high pressure, the rates were off by a mean factor of 18.1 in ωB97M-V, 19.8 in PBE0-D3(BJ) and 86.0 in r²SCAN-D4. As free-energy barriers, in ωB97M-V, 8 differences between them of over 0.2 eV (0.68 on average) were 29% off, and 100% had the right sign. So ωB97M-V missed our pass mark (tenfold, with differences under 50% off and 85% right in sign). No transition metal's rate was checked, nor the slowing at low pressure. These rates aren't in the simulation.", "MoH2(EtCp)2": {"fastest_at_400_°C": "MoH2(EtCp)2 → Mo(EtCp)2 + H2", "doubts": ["Some of these results are doubtful; see the notes after them."], "log10 of a ceiling on the calculated channels' forward rate per second at 200, 300 and 400 °C": {"ωB97M-V": [5.8, 6.7, 6.8], "PBE0-D3(BJ)": [5.5, 6.7, 6.8], "r²SCAN-D4": [5.2, 6.6, 6.8], "ωB97M(2)": [2.7, 5.3, 6.6]}, "notes_on_the_results": {"doubts": ["The fastest channel, MoH2(EtCp)2 → Mo(EtCp)2 + H2, needs a change of spin, so its real rate may be lower by many powers of ten."]}}, "O2": {"fastest_at_400_°C": "O2 → 2 O", "log10 of a ceiling on the calculated channels' forward rate per second at 200, 300 and 400 °C": {"ωB97M-V": [-48.3, -38.7, -32.0], "PBE0-D3(BJ)": [-49.1, -39.4, -32.5], "r²SCAN-D4": [-51.4, -41.2, -34.1], "ωB97M(2)": [-47.9, -38.4, -31.7], "CCSD(T)": [-45.8, -36.6, -30.2]}}}}, "simulated_growth": {"about": "Simulated every 25 °C. Growth is the metal's atoms a nm² in the last cycle, and counts from 0.15. It's unlimited, as in chemical vapour deposition, if it's over 30 or if a dose of the precursor by itself still deposits over a quarter as much after 200 to 1,900 s of it, on the shared steps, which lack any traps or routes that this cycle's add. That deposit may then still be changing, by tenfold or more. What one reactant deposits otherwise is named at about that share, and etching is a net loss of the metal. Such rates assume an endless supply of gas. Self-limited growth needn't be saturated, since the cycle may clear the residues that stop a reactant by itself. A window is where growth is self-limited, the metal's share of the deposit is within 9 at.% of the film's, the precursor doesn't go on depositing with its residues, and no foreign solid is named. One is named only if it's favoured at the end of every dose (in unlimited growth, of the precursor's), among the elements and the incomplete set of compounds, nearly all binary, that were calculated. The face also has to hold over one atom a nm² of each of its foreign elements, even if only in whole ligands, so a solid may be favoured within a window too. Of several, the one that gains most for each of its atoms is named, though another may be more stable. Where the cycles swing, and no solid passes that test in all of them, one that passes it in over half of them is named. Wherever growth passed those tests as self-limited, up to five cycles were also run with the precursor's dose 100 times as long, and likewise with that of any co-reactant with Al or Zn. The precursor's part of a deposit is its metal, and that co-reactant's is all the rest. Unless that part was then under 4.5 atoms a nm², or under 7.5 times the usual growth, whole runs followed with the dose 10 and 100 times as long, and one that swings gives its mean. A rise from one length to the next is steep if each usual dose's length adds over 0.15 atoms a nm², and over a quarter of the usual growth. Growth doesn't count as self-limited where that part passes 45 atoms a nm² (80 for the precursor on a metal, with a co-reactant of Si or B, or with one of Al or Zn where the precursor alone deposits under 0.15) with or after a steep rise, even if it then levels off. Where the hundredfold dose gave under 45, but over 13.5 and over 22.5 times the usual growth, a dose 1,000 times as long was run too, which counts only if its own rise is steep. All those runs start from the clean face, which a longer dose can poison sooner, so a rise can be missed. The amounts are given up to 400 °C, and not for the further runs. All four functionals put every checked deposition from a halide, a carbonyl or RuO4 too far uphill, by about half of its enthalpy's mean size, so a lack of growth, or etching, may be false even where they agree.", "doubt": "With O2 or O3 alone, all 12 checked published processes of Co, Cu, Ni and W gave oxides, which can't grow in these cycles, so the growth of metallic Mo is probably false. As the precursor lands, a ligand already lets go of much of its hold on the metal, so its binding includes that, and its first barriers aren't those of the whole molecule. Whether a search finds such a form is partly chance, and can make similar precursors' binding differ by over 2 eV. The precursor's carbon has no sink in the model's main runs, so any that stays shuts the face, and limits the growth by assumption. A lack of deposition by the precursor alone, or a window's upper end, is therefore no sign that it's stable. In the other limit, if its carbon can also become graphite with no barrier, which may be too easy, the precursor alone first goes on depositing at 200 °C in rev-vdW-DF2. Only bare C atoms and chains become graphite, so any other fragments can jam the face, and delay that by over 100 K. At 175 °C in rev-vdW-DF2 the cycles don't settle, but swing, and their mean is given. Such swings need the model's uniform layer, and may not be real. Near or below the simulated amounts of O*, DFT's layers rebuild the face or react, so their saturation is unsure, and a real face may go on reacting.", "rev-vdW-DF2": {"outcomes": {"50 to 350 °C": "no growth of Mo, with solid MoO2 favoured", "375 to 400 °C": "self-limited growth, with solid MoO2 favoured", "425 to 650 °C": "self-limited growth"}, "°C": [100, 150, 200, 250, 300, 350, 400], "Mo in a cycle": [0, 0.022, 0, 0, 0, 0, 1.4], "Mo from the precursor alone, with no sink for its carbon": [0, 0, 0, 0, 0, 0, 0], "Mo from the precursor alone, if its residues can form solids, and its carbon graphite, with no barrier": [0, 0, 0.97, 1.9, 5.7, 57, 470], "still_changing_in_the_last_cycle": "150 °C", "where_the_layer_swings_from_cycle_to_cycle_so_that_the_last_ones'_mean_is_given": "175 °C", "C left in broken ligands by its first dose": [24, 24, 25, 25, 25, 24, 22], "at_350_°C_where_the_cycles_give_no_growth": {"left_on_each_nm2": {"O*": 16, "MoO(EtCp)*": 2.0}, "most_limiting_step": "MoH(EtCp)* → MoH* + (EtCp)*, in the dose and purge of MoH2(EtCp)2. Its barrier on the bare face is 0.47 eV. Made ten times faster both ways, it raises the growth a few cycles later from 2.8e-06 to 4.3e-06, the most of 1 tried that pile up no residue. Over the last 20 of 200 more cycles the mean growth is 3.2e-06 with that haste, and 9.3e-07 without."}}, "r²SCAN+rVV10": {"outcomes": {"50 to 425 °C": "no growth of Mo, with solid MoO2 favoured", "450 °C": "self-limited growth, with solid MoO2 favoured", "475 to 650 °C": "self-limited growth"}, "°C": [100, 150, 200, 250, 300, 350, 400], "Mo in a cycle": [0, 0.017, 0, 0, 0, 0, 0], "Mo from the precursor alone, with no sink for its carbon": [0, 0, 0, 0, 0, 0, 0], "Mo from the precursor alone, if its residues can form solids, and its carbon graphite, with no barrier": [0, 0, 0, 1.8, 2.0, 6.0, 48], "C left in broken ligands by its first dose": [23, 24, 24, 25, 25, 24, 22], "at_400_°C_where_the_cycles_give_no_growth": {"left_on_each_nm2": {"O*": 15, "MoO(EtCp)*": 2.0}, "most_limiting_step": "MoH(EtCp)* → MoH* + (EtCp)*, in the dose and purge of MoH2(EtCp)2. Its barrier on the bare face is 0.49 eV. Made ten times faster both ways, it raises the growth a few cycles later from 2.1e-06 to 3.6e-06, the most of 1 tried that pile up no residue. Over the last 20 of 200 more cycles the mean growth is 2.6e-06 with that haste, and 7.1e-07 without."}}, "optB88-vdW": {"outcomes": {"50 to 375 °C": "no growth of Mo, with solid MoO2 favoured", "400 to 425 °C": "self-limited growth, with solid MoO2 favoured", "450 to 650 °C": "self-limited growth"}, "°C": [100, 150, 200, 250, 300, 350, 400], "Mo in a cycle": [0, 0, 0, 0, 0, 0, 0.9], "Mo from the precursor alone, with no sink for its carbon": [0, 0, 0, 0, 0, 0, 0], "Mo from the precursor alone, if its residues can form solids, and its carbon graphite, with no barrier": [0, 0, 0.41, 1.8, 3.1, 25, 210], "C left in broken ligands by its first dose": [24, 24, 25, 25, 25, 24, 22], "at_375_°C_where_the_cycles_give_no_growth": {"left_on_each_nm2": {"O*": 16, "MoO(EtCp)*": 2.0}, "most_limiting_step": "The face is still slowly filling with C, of which the doses remove less than they bring."}}, "RPBE": {"outcomes": {"50 to 225 °C": "no growth of Mo, with solid Mo4O11 favoured", "250 to 300 °C": "no growth of Mo, with solid Mo4O11 favoured; the precursor by itself deposits more if its residues can form Mo2C", "325 to 400 °C": "self-limited growth; the precursor by itself deposits more if its residues can form Mo2C", "425 to 500 °C": "growth; the deposit rises steeply with a longer dose of MoH2(EtCp)2, to several layers; the precursor by itself deposits more if its residues can form Mo2C", "525 to 650 °C": "unlimited growth, with solid Mo2C favoured; the precursor by itself deposits more if its residues can form Mo2C"}, "°C": [100, 150, 200, 250, 300, 350, 400], "Mo in a cycle": [0, 0, 0, 0, 0, 3.0, 2.7], "Mo from the precursor alone, with no sink for its carbon": [0.14, 0.048, 0.032, 0, 0, 0, 0], "the same if its residues can form solids": [0.14, 0.021, 0, 7.5, 8.7, 92, 820], "Mo from the precursor alone, if its residues can form solids, and its carbon graphite, with no barrier": [0.024, 46, 110, 440, 5300, 45000, 87000], "atoms a nm² in a cycle with longer doses of MoH2(EtCp)2": {"400 °C": {"times as long": [1, 10, 100], "Mo": [2.7, 2.8, 20]}}, "still_changing_in_the_last_cycle": "325 °C", "earlier_cycles_that_did_grow_where_the_last_doesn't,_if_ten_or_more": {"175 °C": 21, "200 °C": 30, "225 °C": 33, "250 °C": 37, "275 °C": 41, "300 °C": 49}, "C left in broken ligands by its first dose": [15, 13, 13, 13, 14, 14, 12], "at_300_°C_where_the_cycles_give_no_growth": {"left_on_each_nm2": {"O*": 14, "MoO(EtCp)*": 2.0}, "most_limiting_step": "Mo(EtCp)* → Mo* + (EtCp)*, in the dose and purge of MoH2(EtCp)2. Its barrier on the bare face is 0.04 eV. Made ten times faster both ways, it raises the growth a few cycles later from 3.1e-06 to 5.5e-06, the most of 1 tried that pile up no residue. Over the last 20 of 200 more cycles the mean growth is 3.3e-06 with that haste, and 6.5e-07 without. It makes a bare adatom, which real growth may not need."}}, "rev-vdW-DF2, if every adsorbate crowds every other": {"50 °C": "no growth of Mo, with solid MoO2 favoured", "75 to 325 °C": "no growth of Mo, with solid C favoured", "350 to 650 °C": "no growth of Mo, with solid MoO2 favoured"}}, "one_simulated_cycle": {"about": "Cycle 3 of rev-vdW-DF2's simulation at 400 °C, on each nm². Only the largest amounts are given.", "doses": [{"dose": "MoH2(EtCp)2", "gases_given_off_less_taken_up": {"H2(g)": 12, "MoH2(EtCp)2(g)": -1.4, "CO(g)": 0.72, "CO2(g)": 0.21, "cyclo[C(CHCH3)CHCHCHCH](g)": 0.11}, "left_after_its_purge": {"O*": 14, "C2*": 4.1, "CCCHCHCCC*": 1.1, "C*": 0.7, "CCCHCHCC*": 0.23}}, {"dose": "O2", "gases_given_off_less_taken_up": {"O2(g)": -18, "CO2(g)": 18, "H2(g)": 1.3, "CO(g)": 0.16}, "left_after_its_purge": {"O*": 15}}]}, "simulated_window_up_to_400_°C": {"rev-vdW-DF2": "none", "r²SCAN+rVV10": "none", "optB88-vdW": "none", "RPBE": "none", "agreement": "No functional has one.", "rev-vdW-DF2, if every adsorbate crowds every other": "none", "self-limited growth, without the window's other conditions": {"rev-vdW-DF2": "375 to 400 °C", "r²SCAN+rVV10": "none", "optB88-vdW": "400 °C", "RPBE": "325 to 400 °C"}}}